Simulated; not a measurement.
{"formula": "Ca2MgSi2O7", "space_group": "P-42_1m", "property": "the electronic and static permittivities, Born charges and optical vibrations at Γ", "method": {"name": "the dielectric response, starting from the crystal as relaxed in HSEsol", "program": "our DFT code", "run_in": "HSEsol", "as_run": ["Our DFT code calculated the response to a field and the vibrations at Γ by perturbation theory in HSEsol, for the relaxed crystal. The force constants come from a coarser k-mesh than usual, and are corrected by the change that r²SCAN shows between the two."], "by_quantity": ["birefringence: HSEsol, of the electrons alone, at long wavelengths; in size", "refractive index: HSEsol, of the electrons alone, at long wavelengths"], "in_general": "Perturbation theory gives the electronic permittivity and, except in most magnets, the Born charges. Where it can't take the ground state's functional, another stands in. Harmonic vibrations give the ions' part. Against measurements, r²SCAN's electronic permittivity was typically 5% off (HSE06's 2%), at worst 31% high or 66% low, and the top frequency 3%. Across 120 crystals, r²SCAN's static permittivity was typically 4% off below 20, and 21% above. Our DFT code gives the electrons' response and force constants. A repeat uses VASP. Our own scripts take slopes where runs give only forces or Berry phases, impose symmetry and sum rules, find the modes, and apply Gonze and Lee's formulas."}, "notes": ["Our DFT code calculated the response to a field and the vibrations at Γ by perturbation theory in HSEsol, for the relaxed crystal. The force constants come from a coarser k-mesh than usual, and are corrected by the change that r²SCAN shows between the two."], "caution": "Some of these results are doubtful; see the notes after them.", "structure": {"cell": {"a": 7.775, "c": 4.952}, "sites": [["Ca", "4e", 0.1683, 0.6683, 0.4959], ["Mg", "2a", 0, 0, 0], ["Si", "4e", 0.359, 0.859, 0.0691], ["O", "2c", 0, 0.5, 0.8131], ["O", "4e", 0.3582, 0.8582, 0.7473], ["O", "8f", 0.0821, 0.1845, 0.7804]], "relaxed_in": "HSEsol", "starting_structure": "a calculated one from the Materials Project"}, "values": {"electronic_permittivity": 2.69, "static_permittivity": 11.2, "refractive_index": 1.639, "birefringence": 0.008, "lowest_optical_vibration_at_Γ_in_cm⁻¹": 9, "highest_vibration_at_Γ_without_the_longitudinal_shift_in_cm⁻¹": 1045, "highest_vibration_at_Γ_with_the_longitudinal_shift_in_cm⁻¹": 1117}, "notes_on_the_results": {"notes": ["Electronic permittivity ε∞, with the ions held: 2.68 in the plane of a and b and 2.70 along c, with a mean of 2.69. Well below the gap and above the vibrations, the mean gives a refractive index of 1.639, and the birefringence is 0.008, with the higher index for a field along c.", "Born charges in e, as means over directions: Ca +2.39 (principal values +2.10, +2.37 and +2.70), Mg +1.93 (principal values +1.61, +2.08 and +2.08), Si +2.84, O1 −1.88 (principal values −2.77, −1.55 and −1.32), O2 −1.76 (principal values −2.23, −1.62 and −1.43), O3 −1.75 (principal values −2.01, −1.69 and −1.53).", "Static permittivity, with the ions free and the cell held: 13.2 in the plane of a and b and 7.07 along c, with a mean of 11.2. Of the 8.47 that the ions add to the mean, 4.63 comes from the vibration at 123 cm⁻¹ (kinetic energy 47% Ca and 43% O). The lowest vibration that adds 0.1 or more is at 66 cm⁻¹ (55% O and 31% Ca), and adds 0.46. The polar vibrations' mean frequency, weighted by what each adds and taken over inverse squares, is 135 cm⁻¹.", "Optical vibrations at Γ, without the longitudinal shift, run from 9 to 1045 cm⁻¹, and number 69. The lowest one's kinetic energy is 49% Ca and 47% O, and the highest one's 75% O and 24% Si. With the field that a long polar wave brings, the highest frequency in any direction is 1117 cm⁻¹, and that vibration's kinetic energy is 52% O and 48% Si.", "The lowest frequency is too near zero to tell whether the crystal would distort, since for such a vibration a real one under 20 cm⁻¹ can't be told from an imaginary one."], "on_the_method": {"caveats": ["The lowest frequency is too near zero to tell whether the crystal would distort, since for such a vibration a real one under 20 cm⁻¹ can't be told from an imaginary one."]}}, "run_times": {"this_calculation": ["Our DFT code, HSEsol DFPT Γ-point phonons with their ground state (24 atoms, 16 k-points): 19 min on 16 vCPUs (AMD EPYC).", "Our DFT code, r²SCAN DFPT Γ-point phonons with their ground state, 2 runs (24 atoms): 3.0 min (45 k-points) and 3.4 min (16 k-points) on 16 vCPUs.", "Our DFT code, HSEsol single point (24 atoms, 8 k-points): 26 s on 16 vCPUs (Intel Xeon).", "Our DFT code, HSEsol DFPT permittivity and Born charges with their ground state (24 atoms, 8 k-points): 1.8 min on 16 vCPUs (AMD EPYC).", "Together these used 7.3 vCPU-hours."]}}